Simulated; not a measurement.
{"formula": "C8H10O8P2U", "space_group": "P2_1/c", "property": "relaxed structure and formation energy", "method": {"name": "r²SCAN+rVV10", "program": "dft", "known_error": "On molecular and organic crystals with hydrogen in our tests, none with a Hubbard U, it put 14 formation energies 0.1 eV per atom below their measured enthalpies, and made volumes 5% too small, on average."}, "notes": ["The values with spin–orbit coupling rest on a further run, with no atom moved. All the others leave it out. With Pa to Cm we haven't tested the coupling's effect on the formation energy against measurement, and it can differ much between functionals and between programs.", "The hull is built from a list of measured and predicted phases of these elements, in the same method. Most of those were relaxed by a learned potential and then loosely by DFT, which in a few left the potential's cell as it was.", "In our tests the cohesive energies of Th to Cm missed by up to 1 eV per atom.", "The formation energy leaves out zero-point energy, which matters with so much hydrogen.", "An organic compound can lie far above the hull and still keep, since its bonds change only over high barriers.", "The groups are judged by their atoms' distances, and leave out bonds to metals.", "A label such as H1 counts that element's sites, in the structure's order.", "Our list of phases has no other structure of this formula, so none was compared.", "Uranium has no stable isotope, so this crystal is radioactive.", "The gap in r²SCAN+rVV10 is typically 20 to 30% too narrow, by our tests.", "With spin–orbit coupling a gap in r²SCAN+rVV10 is usually too narrow, so it needn't be nearer the real one than the gap without."], "caution": "Some of these results are doubtful; see the notes after them.", "values": {"formation_energy_eV_per_atom": -1.065, "energy_above_hull_meV_per_atom": 112, "cohesive_energy_eV_per_atom": 5.23, "band_gap_eV": 1.68, "gap_is_direct": true, "least_direct_gap_eV": 1.68, "density_g_per_cm3": 2.87, "volume_Å3_per_atom": 10.66, "magnetic_order": "none", "formation_energy_with_spin_orbit_eV_per_atom": -1.07, "band_gap_with_spin_orbit_eV": 1.58, "least_direct_gap_with_spin_orbit_eV": 1.58, "covalent_groups_of_non_metals_per_formula_unit": {"C8H10O6P2": 1}, "dimensions_of_bonding": 3, "is_polar": false, "nearest_neighbours_Å": {"H–O": 0.99, "H–C": 1.08, "C–C": 1.39, "P–O": 1.52, "U–O": 1.8}, "neighbours": {"U": "6 O (2 at 1.80, 2 at 2.27 and 2 at 2.28 Å, the nearest two 180° apart) [UO₆ octahedron, uneven bonds]", "H1": "1 O at 0.99 Å, facing 1 O at 1.63 Å (O–H···O 173°)", "H2, H3, H4 and H5": "1 C at 1.08 to 1.09 Å", "C1": "2 H at 1.09 Å (107° apart), 1 C at 1.50 Å and 1 P at 1.79 Å (C–C–P 115°)", "C2 and C4": "1 H at 1.08 Å and 2 C at 1.39 to 1.40 Å (C–C–C 120 to 121°)", "C3": "3 C (2 at 1.40 and 1 at 1.50 Å)", "P": "3 O (2 at 1.52 and 1 at 1.57 Å) and 1 C at 1.79 Å", "O1": "1 H at 1.63 Å (bonded to another atom) and 1 U at 1.80 Å", "O2 and O3": "1 P at 1.52 Å and 1 U at 2.27 to 2.28 Å", "O4": "1 H at 0.99 Å and 1 P at 1.57 Å"}, "lowest_mixture_of_other_formulas": [{"formula": "CH4", "space_group": "I-43m", "share_of_atoms": 0.345, "formation_energy_eV_per_atom": -0.258, "structure_is_from": "the Materials Project"}, {"formula": "UP2O7", "space_group": "Pna2_1", "share_of_atoms": 0.207, "formation_energy_eV_per_atom": -2.833, "structure_is_from": "the Materials Project"}, {"formula": "C", "share_of_atoms": 0.207}, {"formula": "(H3PO4)2·H2O", "space_group": "P2_1/c", "share_of_atoms": 0.131, "formation_energy_eV_per_atom": -1.559, "structure_is_from": "the Materials Project"}, {"formula": "U(PO4)(OH)", "space_group": "Cmce", "share_of_atoms": 0.11, "formation_energy_eV_per_atom": -2.703}], "energy_above_that_mixture_meV_per_atom": 112}, "structure": {"cell": {"a": 10.985, "b": 6.29, "c": 8.98, "beta": 95.02}, "sites": [["U", "2a", 0, 0, 0], ["H", "4e", 0.1569, 0.0524, 0.475], ["H", "4e", 0.3127, 0.1547, 0.8698], ["H", "4e", 0.3453, 0.6615, 0.1669], ["H", "4e", 0.4045, 0.6032, 0.7504], ["H", "4e", 0.4342, 0.1373, 0.5605], ["C", "4e", 0.358, 0.7481, 0.2727], ["C", "4e", 0.3947, 0.0859, 0.9265], ["C", "4e", 0.4301, 0.62, 0.391], ["C", "4e", 0.4638, 0.2037, 0.0341], ["P", "4e", 0.2065, 0.6821, 0.8132], ["O", "4e", 0.0488, 0.23, 0.4746], ["O", "4e", 0.1336, 0.6165, 0.3375], ["O", "4e", 0.1495, 0.5411, 0.6883], ["O", "4e", 0.2247, 0.5489, 0.962]], "relaxed_in": "r²SCAN+rVV10", "before_relaxation": {"source": "a measured one from the Crystallography Open Database", "space_group": "P2_1/c", "cell": {"a": 10.952, "b": 6.469, "c": 9.28, "beta": 96.33}, "sites": [["U", "2a", 0, 0, 0], ["H", "4e", 0.171, 0.029, 0.462], ["H", "4e", 0.3253, 0.145, 0.8788], ["H", "4e", 0.344, 0.6529, 0.1864], ["H", "4e", 0.3994, 0.6414, 0.7537], ["H", "4e", 0.442, 0.1689, 0.5549], ["C", "4e", 0.3534, 0.7358, 0.2741], ["C", "4e", 0.3957, 0.0858, 0.9271], ["C", "4e", 0.429, 0.6135, 0.3917], ["C", "4e", 0.4657, 0.1976, 0.0333], ["P", "4e", 0.2051, 0.6866, 0.8134], ["O", "4e", 0.0598, 0.247, 0.4798], ["O", "4e", 0.1318, 0.6263, 0.3481], ["O", "4e", 0.1449, 0.5598, 0.6896], ["O", "4e", 0.2302, 0.5482, 0.9517]]}}, "measured": ["Measured at an unlisted temperature: a = 10.952 Å, b = 6.469 Å, c = 9.280 Å and β = 96.33° (Monteiro et al., Acta Crystallographica B, 2014; COD 2105758). The relaxed volume is 5.4% smaller. In the measured cell, the relaxed fractional coordinates put every atom but H within 0.17 Å of its measured place, and every H within 0.26 Å. A measured place of H is often rough, above all where it was found with X-rays, which hardly see H and put it too near the atom that it is bonded to."], "notes_on_the_results": {"notes": ["DFT reaches this structure both by itself and after a learned potential has taken the relaxation's first steps. No distortion of lower symmetry was looked for, except any that an order of spins or orbitals brings, so the crystal may be unstable against one.", "Its volume ends 5% smaller than in the measured structure from which it began.", "Through its 6 O, U shares corners with 4 P. Through its 1 C and 3 O, P shares corners with 2 U.", "The formation energy is relative to α-U, H₂ molecules, graphite, black P (measured enthalpies usually start from red P or else from white P, which lies higher) and O₂ molecules.", "No moments survive from a start with parallel spins.", "The band gap is direct, at the zone-boundary point k = (0.5, 0, 0). The conduction bands are as low at Γ, to within 0.01 eV. Here k is in the reciprocal axes of the conventional cell."]}, "run_times": {"relaxation_and_ground_state": ["The learned potential PET-OMat, first guess at the structure, which DFT may not use (58 atoms): 25 s on 4 vCPUs (AMD EPYC).", "r²SCAN+rVV10 single point, 4 runs (58 atoms): from 23 s (12 k-points) to 59 s (18 k-points, spin-polarised) on 16 vCPUs (AMD EPYC), summing to 3.0 min.", "r²SCAN+rVV10 relaxation, 3 runs (58 atoms): from 42 s (18 k-points, 2 steps) to 3.8 min (18 k-points, 12 steps) on 16 vCPUs (AMD EPYC), summing to 6.7 min.", "r²SCAN+rVV10 single point with band energies, 2 runs (58 atoms, 18 k-points): 33 s (bands at 21 k-points) and 49 s (bands at 67 k-points) on 16 vCPUs (AMD EPYC).", "r²SCAN+rVV10+SOC single point with band energies, 2 runs (58 atoms, 12 k-points): 3.6 min (bands at 12 k-points) and 62 min (with a search for the band edges over many further k-points) on 16 vCPUs (AMD EPYC).", "Together these used 21 vCPU-hours."]}}